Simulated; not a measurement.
{"material": "AuCu₃ on AlGaN₂(10-10)", "family": "contacts to nitride semiconductors", "design": {"semiconductor": "AlGaN2", "face": "(10-10)", "contact": "AuCu3"}, "name": "AuCu₃ on AlGaN₂(10-10)", "semiconductor": "AlGaN2", "semiconductor_face": "(10-10)", "contact": "AuCu3", "contact_structure": "relaxed from COD 9013496", "contact_space_group": "Pm-3m", "spin": "none, so any magnetic order is left out", "terminating_element": null, "segregated_element": null, "method": "Periodic cells of alternating semiconductor and contact, each with two interfaces and its own orientation of the contact, which takes the strain. The learned potential PET-MAD chose each cell's endings and arrangement. Our DFT code then relaxed all but the semiconductor's middle in r²SCAN (PAW, 480 eV). A barrier joins r²SCAN's Fermi level to the bulk's HSE06 band edges through the electrostatic potential in that middle, with spin–orbit coupling in the valence edge. It is the named face's, and the interface energy is the mean of that face's and the opposite one's. The interface energy is against the bulk semiconductor and the strained contact, whose strain energy is the learned potential's, at the chemical potentials given, which are in the middle of any range that is left free, and against the pure element for any added atoms. That with no reservoir has each cell at the potentials that favour it least, of those that the two crystals allow with the difference between the two mixed elements held as given. A relaxation has settled once its forces are under 0.12 eV/Å and the next step promises under 0.03 eV, or once they are under 0.35 eV/Å and two steps have gained under 0.03 eV.", "check_against_measurements": {"summary": "This method failed its comparison with measurements on such contacts. Against published electron barriers of 13 contacts on GaN and AlN, it was 1.16 eV off (root mean square), though studies of n-type and p-type layers differ by more than that among themselves. Within one study, the difference between two contacts was 1.00 eV off, which is worse than the 0.42 eV of predicting none. AlGaN₂, BN, most compounds and interface energies are unchecked. That comparison came before the search was made to favour stoichiometric faces, and a rerun of most of its cases was still worse than predicting none. The calculated gaps of GaN and AlN are 3.15 and 5.61 eV, against a measured 3.43 (Liu et al., MRS Proceedings) and 6.02 (Physical Review B 82, 075208, 2010). So these values are this method's, and aren't known to be a real contact's.", "properties": {}}, "notes": ["with one cell, the barrier is that of the arrangement found, and another search could give a different one", "this face is nonpolar, but the ordered crystal's two sides differ, so the barrier is one side's, and is rough, as the potential's slope in the semiconductor's middle is followed in a straight line to the face", "every interface is clean and at 0 K; the search lets the outer 3 to 4 Å of each crystal mix, which for a reactive metal can take up most or all of the contact, as that may be only 11 Å thick", "the search is short and can miss the lowest arrangement, and the barriers have no image lowering or band bending", "the k-mesh is shifted to leave out the zone's centre, so states at a band's very edge aren't sampled; a negative barrier means that the Fermi level lies in the band, and its size is rough", "VASP supplied the band edges' small steps from the k-mesh to the true extrema, and the spin–orbit shift", "the two mixed elements' chemical potentials differ as the energies of formation of AlN and GaN do, or as nearly as the contact allows", "in choosing the cells, any more or less N than a stoichiometric face has was priced at whichever end of the semiconductor's range of chemical potentials favours it least", "AlGaN₂ is an ordered crystal, which stands for the alloy with equal parts"], "electron_barrier_eV": 2.15, "hole_barrier_eV": 2.04, "hse06_band_gap_eV": 4.18, "interface_energy_J_per_m2": 1.94, "interface_energy_with_no_reservoir_J_per_m2": 1.96, "values_are": "means over the cells", "cells_without_a_result": 0, "barrier_standard_error_eV": 0.27, "barrier_standard_error_is": "from the 0.27 eV by which such a contact's cells usually scatter", "chemical_potentials_against_the_elements_eV": {"Al": -2.6, "Ga": -0.65, "N": -0.65, "Au": -0.08, "Cu": -0.03}, "cells": [{"contact_face": "(111)", "contact_strains_percent": [3.2, -3.5], "area_angstrom2": 48.1, "formula": "Al27Au15Cu40Ga27N54", "electron_barrier_eV": 2.15, "hole_barrier_eV": 2.04, "interface_energy_J_per_m2": 1.94, "rough_electron_barrier_at_the_opposite_face_eV": 1.85, "k_mesh": [6, 4, 1], "largest_force_eV_per_angstrom": 0.09, "relaxation_settled": true, "thickest_mixed_layer_angstrom": 0.0, "contact_atoms": 55, "contact_atoms_over_3.6_angstrom_from_the_semiconductors": 40, "structure_from_the_learned_potential": {"lattice_angstrom": [[0.0, 5.098, 0.0], [-9.436, 0.0, 0.0], [-1.854, 0.676, 40.116]], "species": ["Au", "Cu", "Cu", "Cu", "Cu", "Cu", "Cu", "Au", "Cu", "Cu", "Cu", "Au", "Au", "Cu", "Cu", "Cu", "N", "N", "N", "Al", "Al", "Al", "Ga", "Ga", "Ga", "N", "N", "N", "N", "N", "N", "Al", "Al", "Al", "N", "N", "Ga", "Ga", "N", "Ga", "Al", "N", "Al", "N", "Al", "N", "Ga", "N", "Ga", "N", "Ga", "N", "Al", "N", "Al", "N", "Al", "N", "Ga", "N", "Ga", "N", "Ga", "N", "Al", "N", "Al", "N", "Al", "N", "Ga", "N", "Ga", "N", "Ga", "N", "Al", "N", "Al", "N", "Al", "N", "Ga", "N", "Ga", "N", "Ga", "N", "Al", "N", "Al", "N", "Al", "N", "Ga", "N", "Ga", "N", "Ga", "N", "Al", "Al", "Al", "N", "N", "N", "N", "N", "N", "Ga", "Ga", "Ga", "Al", "Al", "N", "Al", "N", "N", "N", "N", "N", "Ga", "Ga", "Ga", "Cu", "Cu", "Cu", "Au", "Cu", "Au", "Au", "Au", "Au", "Cu", "Cu", "Cu", "Cu", "Cu", "Cu", "Cu", "Cu", "Cu", "Cu", "Cu", "Cu", "Au", "Au", "Cu", "Cu", "Cu", "Cu", "Cu", "Cu", "Au", "Au", "Cu", "Cu", "Cu", "Cu", "Cu", "Cu", "Au", "Au"], "cartesian_positions_angstrom": [[-0.697, 0.665, -15.836], [-3.053, 4.483, -15.719], [-5.454, 0.631, -15.676], [-7.774, 4.417, -15.674], [-3.014, 1.964, -15.697], [-0.591, 3.206, -15.654], [-7.731, 1.994, -15.627], [-5.336, 3.157, -15.565], [-1.537, 4.512, -13.679], [-6.273, 4.538, -13.609], [-1.523, 1.917, -13.62], [-3.907, 0.681, -13.582], [-8.545, 0.687, -13.504], [-8.836, 3.224, -13.381], [-3.652, 3.212, -13.35], [-6.249, 2.035, -13.195], [-6.289, 3.199, -11.462], [-9.417, 3.218, -11.396], [-3.162, 3.221, -11.379], [-6.299, 5.077, -11.237], [-3.159, 5.07, -11.23], [-9.421, 5.064, -11.219], [-1.571, 2.558, -10.525], [-7.853, 2.553, -10.49], [-4.728, 2.556, -10.489], [-1.573, 0.596, -10.436], [-4.732, 0.594, -10.395], [-7.854, 0.593, -10.378], [-1.572, 3.206, -8.674], [-7.857, 3.206, -8.65], [-4.726, 3.207, -8.65], [-1.573, 5.099, -8.594], [-4.722, 5.097, -8.574], [-7.86, 5.095, -8.565], [-3.143, 0.583, -7.712], [-0.005, 0.582, -7.708], [-3.143, 2.55, -7.737], [-0.002, 2.549, -7.736], [-6.29, 0.582, -7.694], [-6.291, 2.545, -7.72], [-6.29, 0.006, -5.881], [-6.291, 3.211, -5.906], [-3.144, 0.008, -5.89], [-3.145, 3.21, -5.916], [-9.437, 0.007, -5.888], [-9.437, 3.21, -5.915], [-7.864, 2.55, -4.994], [-7.864, 0.584, -4.994], [-4.718, 2.55, -4.994], [-4.718, 0.584, -4.994], [-1.573, 2.55, -4.994], [-1.573, 0.584, -4.994], [-4.718, 0.012, -3.178], [-4.718, 3.217, -3.178], [-1.573, 0.012, -3.178], [-1.573, 3.217, -3.178], [-7.864, 0.012, -3.178], [-7.864, 3.217, -3.178], [-6.291, 2.55, -2.27], [-6.291, 0.584, -2.27], [-3.145, 2.55, -2.27], [-3.145, 0.584, -2.27], [-9.436, 2.55, -2.27], [-9.436, 0.584, -2.27], [-3.145, 0.012, -0.454], [-3.145, 3.217, -0.454], [-9.436, 0.012, -0.454], [-9.436, 3.217, -0.454], [-6.291, 0.012, -0.454], [-6.291, 3.217, -0.454], [-4.718, 2.55, 0.454], [-4.718, 0.584, 0.454], [-1.573, 2.55, 0.454], [-1.573, 0.584, 0.454], [-7.864, 2.55, 0.454], [-7.864, 0.584, 0.454], [-1.573, 0.012, 2.27], [-1.573, 3.217, 2.27], [-7.864, 0.012, 2.27], [-7.864, 3.217, 2.27], [-4.718, 0.012, 2.27], [-4.718, 3.217, 2.27], [-3.145, 2.55, 3.178], [-3.145, 0.584, 3.178], [-9.436, 2.55, 3.178], [-9.436, 0.584, 3.178], [-6.291, 2.55, 3.178], [-6.291, 0.584, 3.178], [-9.436, 0.012, 4.994], [-9.436, 3.217, 4.994], [-6.291, 0.012, 4.994], [-6.291, 3.217, 4.994], [-3.145, 0.012, 4.994], [-3.145, 3.217, 4.994], [-1.574, 2.55, 5.897], [-1.574, 0.588, 5.899], [-7.863, 2.551, 5.897], [-7.864, 0.588, 5.9], [-4.718, 2.551, 5.896], [-4.718, 0.589, 5.897], [-4.716, 5.115, 7.711], [-1.574, 5.111, 7.714], [-7.861, 5.116, 7.717], [-4.717, 3.22, 7.72], [-7.863, 3.219, 7.721], [-1.577, 3.215, 7.722], [-6.284, 0.592, 8.615], [-0.004, 0.585, 8.617], [-3.146, 0.587, 8.619], [-0.001, 2.541, 8.601], [-6.287, 2.55, 8.609], [-3.15, 2.544, 8.615], [-6.272, 5.138, 10.452], [-0.003, 5.116, 10.45], [-0.01, 3.227, 10.441], [-3.153, 5.121, 10.45], [-6.288, 3.253, 10.445], [-3.148, 3.23, 10.46], [-7.858, 0.637, 11.233], [-4.709, 0.629, 11.296], [-1.577, 0.578, 11.302], [-7.862, 2.543, 11.284], [-1.571, 2.505, 11.302], [-4.73, 2.551, 11.321], [-1.833, 4.798, 13.094], [-7.753, 0.425, 13.128], [-4.524, 0.878, 13.281], [-9.084, 3.357, 13.596], [-4.126, 3.607, 13.654], [-6.447, 2.7, 13.65], [-2.06, 2.184, 13.797], [-3.197, 0.135, 15.474], [-7.897, 0.076, 15.598], [-5.532, 3.952, 15.784], [-5.56, 1.4, 15.794], [-0.734, 1.309, 15.842], [-0.917, 3.846, 15.858], [-7.954, 2.599, 15.85], [-3.356, 2.706, 15.936], [-4.718, 2.634, 17.948], [-2.389, 3.923, 17.92], [-4.68, 0.071, 17.851], [0.031, 0.06, 17.906], [-7.097, 1.323, 17.895], [0.04, 2.599, 17.912], [-2.321, 1.368, 17.959], [-7.035, 3.869, 18.007], [-3.202, 0.06, 20.074], [-0.814, 1.334, 20.091], [-3.196, 2.614, 20.089], [-7.914, 2.598, 20.123], [-5.54, 3.87, 20.137], [-7.918, 0.057, 20.123], [-0.819, 3.884, 20.087], [-5.576, 1.313, 20.079], [-1.655, 2.628, 22.231], [-8.722, 3.879, 22.315], [-1.666, 0.053, 22.224], [-6.415, 0.034, 22.298], [-4.082, 1.334, 22.212], [-6.4, 2.586, 22.299], [-8.771, 1.332, 22.287], [-4.016, 3.884, 22.263]]}, "structure_relaxed_in_r2scan": {"lattice_angstrom": [[0.0, 5.098, 0.0], [-9.436, 0.0, 0.0], [-1.863, 0.796, 40.151]], "species": ["Au", "Cu", "Cu", "Cu", "Cu", "Cu", "Cu", "Au", "Cu", "Cu", "Cu", "Au", "Au", "Cu", "Cu", "Cu", "N", "N", "N", "Al", "Al", "Al", "Ga", "Ga", "Ga", "N", "N", "N", "N", "N", "N", "Al", "Al", "Al", "N", "N", "Ga", "Ga", "N", "Ga", "Al", "N", "Al", "N", "Al", "N", "Ga", "N", "Ga", "N", "Ga", "N", "Al", "N", "Al", "N", "Al", "N", "Ga", "N", "Ga", "N", "Ga", "N", "Al", "N", "Al", "N", "Al", "N", "Ga", "N", "Ga", "N", "Ga", "N", "Al", "N", "Al", "N", "Al", "N", "Ga", "N", "Ga", "N", "Ga", "N", "Al", "N", "Al", "N", "Al", "N", "Ga", "N", "Ga", "N", "Ga", "N", "Al", "Al", "Al", "N", "N", "N", "N", "N", "N", "Ga", "Ga", "Ga", "Al", "Al", "N", "Al", "N", "N", "N", "N", "N", "Ga", "Ga", "Ga", "Cu", "Cu", "Cu", "Au", "Cu", "Au", "Au", "Au", "Au", "Cu", "Cu", "Cu", "Cu", "Cu", "Cu", "Cu", "Cu", "Cu", "Cu", "Cu", "Cu", "Au", "Au", "Cu", "Cu", "Cu", "Cu", "Cu", "Cu", "Au", "Au", "Cu", "Cu", "Cu", "Cu", "Cu", "Cu", "Au", "Au"], "cartesian_positions_angstrom": [[-0.682, 0.618, -15.884], [-3.047, 4.417, -15.754], [-5.41, 0.586, -15.76], [-7.77, 4.37, -15.695], [-3.022, 1.908, -15.756], [-0.582, 3.166, -15.683], [-7.717, 1.937, -15.659], [-5.344, 3.115, -15.538], [-1.551, 4.503, -13.734], [-6.283, 4.62, -13.664], [-1.543, 1.909, -13.714], [-3.919, 0.686, -13.606], [-8.586, 0.688, -13.531], [-8.875, 3.219, -13.336], [-3.632, 3.213, -13.321], [-6.286, 2.093, -13.172], [-6.291, 3.216, -11.43], [-9.41, 3.253, -11.364], [-3.166, 3.254, -11.353], [-6.297, 5.093, -11.246], [-3.17, 5.105, -11.262], [-9.407, 5.1, -11.233], [-1.571, 2.581, -10.534], [-7.85, 2.569, -10.48], [-4.728, 2.569, -10.485], [-1.572, 0.617, -10.445], [-4.734, 0.608, -10.381], [-7.847, 0.61, -10.361], [-1.571, 3.216, -8.671], [-7.856, 3.216, -8.635], [-4.725, 3.216, -8.639], [-1.574, 5.11, -8.612], [-4.721, 5.106, -8.579], [-7.858, 5.106, -8.567], [-3.14, 0.589, -7.712], [-0.008, 0.589, -7.708], [-3.14, 2.555, -7.74], [-0.005, 2.554, -7.737], [-6.288, 0.588, -7.686], [-6.289, 2.549, -7.717], [-6.29, 0.007, -5.882], [-6.291, 3.212, -5.902], [-3.143, 0.009, -5.895], [-3.144, 3.211, -5.916], [-9.439, 0.008, -5.893], [-9.437, 3.211, -5.914], [-7.864, 2.55, -4.994], [-7.864, 0.584, -4.994], [-4.718, 2.55, -4.994], [-4.718, 0.584, -4.994], [-1.573, 2.55, -4.994], [-1.573, 0.584, -4.994], [-4.718, 0.012, -3.178], [-4.718, 3.217, -3.178], [-1.573, 0.012, -3.178], [-1.573, 3.217, -3.178], [-7.864, 0.012, -3.178], [-7.864, 3.217, -3.178], [-6.291, 2.55, -2.27], [-6.291, 0.584, -2.27], [-3.145, 2.55, -2.27], [-3.145, 0.584, -2.27], [-9.436, 2.55, -2.27], [-9.436, 0.584, -2.27], [-3.145, 0.012, -0.454], [-3.145, 3.217, -0.454], [-9.436, 0.012, -0.454], [-9.436, 3.217, -0.454], [-6.291, 0.012, -0.454], [-6.291, 3.217, -0.454], [-4.718, 2.55, 0.454], [-4.718, 0.584, 0.454], [-1.573, 2.55, 0.454], [-1.573, 0.584, 0.454], [-7.864, 2.55, 0.454], [-7.864, 0.584, 0.454], [-1.573, 0.012, 2.27], [-1.573, 3.217, 2.27], [-7.864, 0.012, 2.27], [-7.864, 3.217, 2.27], [-4.718, 0.012, 2.27], [-4.718, 3.217, 2.27], [-3.145, 2.55, 3.178], [-3.145, 0.584, 3.178], [-9.436, 2.55, 3.178], [-9.436, 0.584, 3.178], [-6.291, 2.55, 3.178], [-6.291, 0.584, 3.178], [-9.436, 0.012, 4.994], [-9.436, 3.217, 4.994], [-6.291, 0.012, 4.994], [-6.291, 3.217, 4.994], [-3.145, 0.012, 4.994], [-3.145, 3.217, 4.994], [-1.574, 2.547, 5.899], [-1.573, 0.585, 5.897], [-7.863, 2.548, 5.897], [-7.863, 0.586, 5.898], [-4.718, 2.548, 5.898], [-4.718, 0.587, 5.895], [-4.718, 5.108, 7.709], [-1.575, 5.102, 7.712], [-7.862, 5.106, 7.715], [-4.719, 3.212, 7.72], [-7.865, 3.21, 7.719], [-1.579, 3.206, 7.723], [-6.285, 0.587, 8.606], [-0.003, 0.575, 8.605], [-3.148, 0.579, 8.607], [-0.002, 2.528, 8.607], [-6.292, 2.54, 8.613], [-3.153, 2.534, 8.623], [-6.273, 5.13, 10.445], [-0.005, 5.097, 10.437], [-0.014, 3.208, 10.435], [-3.154, 5.107, 10.439], [-6.299, 3.244, 10.437], [-3.153, 3.215, 10.457], [-7.862, 0.63, 11.208], [-4.707, 0.63, 11.273], [-1.576, 0.564, 11.264], [-7.87, 2.538, 11.311], [-1.575, 2.49, 11.323], [-4.744, 2.557, 11.34], [-1.834, 4.826, 13.074], [-7.758, 0.422, 13.112], [-4.466, 0.896, 13.253], [-9.068, 3.36, 13.609], [-4.15, 3.613, 13.667], [-6.448, 2.669, 13.66], [-2.05, 2.217, 13.82], [-3.179, 0.155, 15.458], [-7.88, 0.064, 15.593], [-5.521, 3.947, 15.814], [-5.542, 1.396, 15.793], [-0.716, 1.317, 15.842], [-0.905, 3.862, 15.87], [-7.939, 2.594, 15.87], [-3.349, 2.729, 15.953], [-4.727, 2.637, 17.953], [-2.388, 3.925, 17.935], [-4.673, 0.071, 17.866], [0.032, 0.071, 17.916], [-7.09, 1.335, 17.887], [0.033, 2.608, 17.925], [-2.324, 1.375, 17.944], [-7.048, 3.882, 18.011], [-3.202, 0.079, 20.071], [-0.814, 1.356, 20.09], [-3.198, 2.627, 20.097], [-7.91, 2.623, 20.146], [-5.547, 3.882, 20.154], [-7.921, 0.08, 20.133], [-0.816, 3.904, 20.089], [-5.581, 1.328, 20.072], [-1.642, 2.675, 22.232], [-8.71, 3.92, 22.32], [-1.663, 0.098, 22.215], [-6.411, 0.074, 22.296], [-4.1, 1.371, 22.213], [-6.396, 2.634, 22.305], [-8.781, 1.373, 22.292], [-3.997, 3.922, 22.26]]}}], "run_times": ["structure search with the learned potential PET-MAD (163 atoms): 702 s on 16 vCPUs (AMD EPYC).", "r²SCAN relaxation in our DFT code (163 atoms): 775 s on 16 vCPUs (Intel Xeon).", "r²SCAN single point in our DFT code (163 atoms): 2,551 s on 16 vCPUs (Intel Xeon)."]}